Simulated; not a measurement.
{"formula": "LaGaO3", "space_group": "Pm-3m", "property": "spin–orbit splittings at the band edges", "method": {"name": "r²SCAN with spin–orbit coupling", "program": "dft", "known_error": "In our tests on 11 semiconductors with no atom heavier than tellurium, r²SCAN's split-off energies were typically 5% under the measured ones (in Carrier and Wei, arXiv:cond-mat/0403409), while its gaps are usually too narrow, and its spin splittings have had only one test against measurement (Sakano et al., arXiv:1205.3005)."}, "notes": ["The bands, and so the gap, were made self-consistent with spin–orbit coupling, with no atom moved.", "The crystal has an inversion, which with time reversal keeps every level twofold, so no band's spins are split.", "The remaining notes are on the crystal's structure and ground state.", "The gap in r²SCAN is typically 20 to 30% too narrow, by our tests."], "structure": {"cell": {"a": 3.878}, "sites": [["La", "1a", 0, 0, 0], ["Ga", "1b", 0.5, 0.5, 0.5], ["O", "3c", 0, 0.5, 0.5]], "relaxed_in": "r²SCAN", "starting_structure": "a calculated one from the Materials Project"}, "values": {"r²SCAN_gap_without_the_coupling_eV": 3.89, "r²SCAN_gap_with_the_coupling_eV": 3.88, "valence_top_at": "R", "conduction_bottom_at": "Γ", "valence_spin_splitting_meV": 0, "valence_spin_splitting_coefficient_α_eV_Å": 0, "conduction_spin_splitting_meV": 0, "conduction_spin_splitting_coefficient_α_eV_Å": 0}, "measured": ["Measured on LaGaO3 (orthorhombic perovskite, Pnma): band gap 4.4 eV."], "ground_state": {"method": "r²SCAN", "program": "dft", "energy_above_hull_meV_per_atom": 40, "magnetic_order": "none"}, "notes_on_the_results": {"notes": ["Without the coupling, the valence edge at R is a threefold level. With it, the second pair of levels there lies under 1 meV lower than the first, and the third 21 meV lower. The closest fit to one threefold level has a split-off energy of 21 meV. That doesn't count as a value, since without the coupling another level lies only 29 meV beyond it, and may be among those pairs.", "Without the coupling, the conduction edge isn't a threefold level that lies clear of the other bands, so it gets no split-off energy.", "The remaining notes are on the crystal's structure and ground state.", "The crystal lies 40 meV per atom above another structure of this formula, a measured one (COD 1526869) in space group Pnma."]}, "run_times": {"this_property": ["r²SCAN+SOC single point with band energies (5 atoms, 256 k-points, with a search for the band edges): 11 s on 4 vCPUs (AMD EPYC)."]}}